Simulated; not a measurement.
{"formula": "Y4PdGe8", "space_group": "Pmm2", "property": "plasma frequency and Fermi velocity", "method": {"name": "r²SCAN", "program": "The DFT code and BoltzTraP2 26.3.1", "known_error": "In our tests on 28 metals, its plasma frequencies missed the measured ones by 13% in the median and were mostly too high, most of all in the magnets Fe and FeSn, at 1.7 and 2.6 times the measured."}, "notes": ["BoltzTraP2 interpolated the bands from 962 irreducible k-points. The sums over the Fermi surface are at 300 K, without spin–orbit coupling. The plasma frequency is Drude's, unscreened. All electrons are taken to have one mean free path λ, which isn't calculated. Correlations that make electrons heavier are left out."], "structure": {"cell": {"a": 3.952, "b": 4.049, "c": 16.918}, "sites": [["Y", "1a", 0, 0, 0], ["Y", "1b", 0, 0.5, 0.4867], ["Y", "1c", 0.5, 0, 0.2094], ["Y", "1d", 0.5, 0.5, 0.6993], ["Pd", "1a", 0, 0, 0.7753], ["Ge", "1a", 0, 0, 0.3516], ["Ge", "1a", 0, 0, 0.6316], ["Ge", "1b", 0, 0.5, 0.1544], ["Ge", "1b", 0, 0.5, 0.8658], ["Ge", "1c", 0.5, 0, 0.5403], ["Ge", "1c", 0.5, 0, 0.8663], ["Ge", "1d", 0.5, 0.5, 0.0612], ["Ge", "1d", 0.5, 0.5, 0.3447]], "relaxed_in": "r²SCAN", "starting_structure": "a calculated one from the Alexandria database"}, "values": {"plasma_frequency_eV": 4.23, "rms_fermi_velocity_1e5_m_per_s": 6.92, "resistivity_times_mean_free_path_1e-16_ohm_m2": 20.4, "lowest_plasma_frequency_eV": 1.82, "highest_plasma_frequency_eV": 5.16, "resistivity_times_mean_free_path_along_best_axis_1e-16_ohm_m2": 14.0, "resistivity_times_mean_free_path_along_worst_axis_1e-16_ohm_m2": 78.5}, "ground_state": {"method": "r²SCAN", "program": "dft", "energy_above_hull_meV_per_atom": 51, "magnetic_order": "none"}, "notes_on_the_results": {"notes": ["The plasma frequency is 5.16 eV along a, 4.87 along b and 1.82 along c, with a root mean square of 4.23. On their own k-mesh, these sums have 0.30 states per eV and atom at the Fermi level.", "The resistivity times λ is 14.0 × 10⁻¹⁶ Ω m² along a, 15.9 along b and 78.5 along c, with a harmonic mean of 20.4."]}, "run_times": {"this_property": ["r²SCAN single point with band energies, 7 runs (13 atoms, 180 k-points): from 22 s (bands at 66 k-points) to 98 s (bands at 962 k-points) on 16 vCPUs (AMD EPYC), summing to 5.5 min.", "BoltzTraP2, band interpolation and Boltzmann transport, 4 runs (13 atoms, 7 bands): from 4 s (66 irreducible k-points) to 10 s (962 irreducible k-points) on 4 vCPUs (AMD EPYC), summing to 24 s.", "Together these used 89 vCPU-minutes."]}}